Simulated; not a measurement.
{"formula": "MnSnF4", "space_group": "P-1", "property": "phonon spectrum", "method": {"name": "harmonic phonons by finite displacements in r²SCAN+U", "program": "Our DFT code for the forces and phonopy 4.13 for the interpolation, with our own scripts for the force constants and sums", "known_error": "In our tests of r²SCAN, 11 of 136 crystals with a measured structure had an imaginary mode, and in 7 crystals whose lowest mode was at 20i to 73i cm⁻¹, VASP's lay within 9 cm⁻¹ of it."}, "notes": ["The force constants are from frozen waves at 8 distinct wavevectors, on a superlattice that is at least 10 Å across.", "The LO–TO splitting is from Born charges and ε∞ found by perturbation theory in our DFT code with PBEsol+U, on the crystal as relaxed in PBEsol+U, with a U of 3.9 eV on Mn, so the longitudinal modes and the highest frequency are less sure than the rest.", "The optical frequencies at Γ are without the shift of the longitudinal modes.", "The zone's boundary is listed only where a wave doubles the cell.", "The dispersion's lines are in the reciprocal axes of the conventional cell, and run from Γ up to the wave that doubles the primitive cell. A point with * is interpolated, which is least sure for the lowest branches, and can make a real mode imaginary. At ζ = 0 the longitudinal modes have their shift for that direction.", "A negative frequency is an imaginary one.", "Wavevectors q are in the reciprocal axes of the conventional cell.", "The values leave out spin–orbit coupling.", "The remaining notes are on the crystal's structure and ground state.", "In our tests on five chlorides and bromides, the gap in r²SCAN with a U was up to 1.5 eV too narrow. We have tested no fluoride, whose gap may be several eV too narrow.", "r²SCAN+U can choose the wrong magnetic order, or give one to a crystal that really has none."], "caution": "Some of these results are doubtful; see the notes after them.", "structure": {"cell": {"a": 5.192, "b": 5.552, "c": 6.847, "alpha": 71.22, "beta": 70.49, "gamma": 89.35}, "sites": [["Mn", "1a", 0, 0, 0], ["Mn", "1e", 0.5, 0.5, 0], ["Sn", "2i", 0.2253, 0.7336, 0.5615], ["F", "2i", 0.0246, 0.9883, 0.3095], ["F", "2i", 0.173, 0.4597, 0.3108], ["F", "2i", 0.2303, 0.3664, 0.8691], ["F", "2i", 0.3569, 0.8411, 0.8656]], "relaxed_in": "r²SCAN+U (U = 1.7 eV on Mn)", "starting_structure": "a calculated one from the Alexandria database"}, "values": {"has_imaginary_modes": true, "most_imaginary_frequency_cm-1": -13, "most_imaginary_at": "q = (1/2, 1/2, 0)", "highest_frequency_cm-1": 486, "optical_frequencies_at_gamma_cm-1": [33, 52, 66, 85, 92, 112, 116, 119, 126, 130, 156, 161, 171, 181, 185, 210, 215, 220, 233, 238, 250, 253, 270, 280, 295, 306, 309, 336, 357, 380, 412, 413, 452], "highest_longitudinal_frequency_at_gamma_cm-1": 484, "frequencies_at_zone_boundary_cm-1": {"q = (1/2, 1/2, 0)": [-13, 45, 46, 63, 77, 78, 88, 111, 114, 121, 128, 134, 143, 148, 153, 162, 165, 195, 210, 214, 214, 238, 253, 257, 260, 278, 288, 305, 324, 336, 346, 367, 401, 415, 415, 453], "q = (1/2, 1/2, 1/2)": [21, 46, 59, 69, 72, 85, 88, 100, 107, 125, 125, 130, 136, 151, 158, 168, 181, 188, 192, 207, 226, 231, 248, 250, 265, 269, 291, 310, 312, 344, 357, 363, 401, 422, 424, 440], "q = (0, 0, 1/2)": [22, 51, 51, 63, 67, 76, 92, 102, 106, 113, 128, 133, 144, 157, 159, 179, 182, 190, 194, 194, 225, 235, 258, 260, 261, 269, 284, 307, 321, 326, 350, 366, 415, 416, 442, 445], "q = (0, 1/2, 0)": [26, 36, 60, 70, 76, 77, 83, 102, 107, 112, 119, 146, 159, 161, 172, 174, 195, 198, 203, 214, 220, 230, 239, 255, 262, 269, 281, 301, 316, 338, 360, 369, 371, 402, 451, 459], "q = (1/2, 0, 0)": [32, 50, 53, 66, 74, 84, 90, 105, 111, 120, 124, 132, 139, 153, 153, 159, 178, 181, 203, 208, 230, 245, 245, 252, 262, 266, 277, 301, 306, 325, 342, 353, 381, 406, 464, 485], "q = (1/2, 0, 1/2)": [34, 58, 58, 60, 84, 87, 88, 96, 114, 121, 132, 140, 141, 146, 152, 161, 178, 179, 216, 225, 225, 236, 240, 252, 261, 262, 290, 298, 300, 331, 336, 362, 376, 436, 453, 469], "q = (0, 1/2, 1/2)": [40, 44, 53, 63, 70, 93, 97, 106, 111, 117, 121, 129, 139, 152, 162, 169, 188, 194, 198, 213, 222, 235, 240, 247, 260, 263, 281, 281, 336, 351, 352, 366, 382, 412, 447, 448]}, "dispersion_cm-1": {"(ζ, 0, 0)": {"ζ = 0": [0, 0, 0, 47, 52, 68, 85, 93, 112, 119, 121, 126, 130, 161, 161, 172, 181, 197, 215, 217, 231, 238, 242, 250, 254, 270, 283, 295, 307, 314, 336, 358, 406, 412, 452, 484], "ζ = 1/4*": [21, 34, 46, 56, 62, 74, 92, 96, 112, 116, 124, 130, 134, 157, 160, 164, 174, 197, 203, 211, 236, 238, 245, 250, 258, 272, 276, 300, 308, 316, 344, 353, 388, 416, 457, 485], "ζ = 1/2": [32, 50, 53, 66, 74, 84, 90, 105, 111, 120, 124, 132, 139, 153, 153, 159, 178, 181, 203, 208, 230, 245, 245, 252, 262, 266, 277, 301, 306, 325, 342, 353, 381, 406, 464, 485]}, "(0, ζ, 0)": {"ζ = 0": [0, 0, 0, 38, 52, 80, 85, 112, 112, 117, 126, 130, 134, 161, 161, 173, 181, 186, 215, 218, 231, 238, 238, 250, 263, 270, 295, 303, 308, 334, 336, 369, 400, 412, 451, 452], "ζ = 1/4*": [25, 32, 35, 57, 62, 85, 89, 95, 109, 116, 122, 143, 151, 153, 164, 174, 183, 193, 212, 215, 222, 237, 242, 253, 263, 266, 291, 302, 310, 336, 345, 369, 389, 409, 450, 456], "ζ = 1/2": [26, 36, 60, 70, 76, 77, 83, 102, 107, 112, 119, 146, 159, 161, 172, 174, 195, 198, 203, 214, 220, 230, 239, 255, 262, 269, 281, 301, 316, 338, 360, 369, 371, 402, 451, 459]}, "(0, 0, ζ)": {"ζ = 0": [0, 0, 0, 52, 60, 85, 87, 93, 112, 117, 126, 130, 147, 161, 165, 180, 181, 189, 215, 217, 220, 236, 238, 250, 270, 278, 284, 295, 306, 336, 352, 364, 412, 413, 435, 452], "ζ = 1/4*": [23, 32, 38, 59, 69, 80, 86, 98, 107, 109, 128, 139, 145, 157, 164, 177, 179, 189, 196, 215, 224, 233, 246, 258, 266, 274, 282, 303, 312, 332, 355, 361, 413, 415, 438, 449], "ζ = 1/2": [22, 51, 51, 63, 67, 76, 92, 102, 106, 113, 128, 133, 144, 157, 159, 179, 182, 190, 194, 194, 225, 235, 258, 260, 261, 269, 284, 307, 321, 326, 350, 366, 415, 416, 442, 445]}}, "density_of_states": {"bin_width_cm-1": 25, "percent_of_modes": [1, 5, 7, 8, 9, 8, 8, 6, 6, 6, 8, 4, 4, 4, 4, 3, 3, 3, 3, 0], "percent_imaginary": "<0.1"}, "mean_frequency_cm-1": null, "zero_point_energy_meV_per_atom": null, "vibrational_entropy_J_per_K_mol_atoms": null, "isochoric_heat_capacity_J_per_K_mol_atoms": null}, "ground_state": {"method": "r²SCAN+U", "program": "our DFT code", "energy_above_hull_meV_per_atom": 18, "magnetic_order": "antiferromagnetic"}, "notes_on_the_results": {"notes": ["There are imaginary modes at 1 of the 8 wavevectors that were calculated. The lowest calculated mode is 13i cm⁻¹ at q = (1/2, 1/2, 0). It has 81% of its kinetic energy on Sn and 16% on F. So the crystal would probably distort at 0 K, unless zero-point motion prevents it. Heat can make such a structure stable, which harmonic phonons can't show.", "The sums over the modes don't count as values, since they need every mode to be real. With every imaginary mode taken as a real one of the same size, the sums over the zone give a mean frequency of 210 cm⁻¹, a zero-point energy of 39.1 meV per atom, and at 298 K an entropy of 30.9 and a heat capacity of 22.5 J/(K·mol of atoms).", "The forces are those of its calculated antiferromagnetic order at 0 K."]}, "run_times": {"this_property": ["Our DFT code, r²SCAN+U single point, 178 runs (spin-polarised): from 8 s (24 atoms, 48 k-points) to 38 s (48 atoms, 24 k-points) on 16 vCPUs (AMD EPYC), summing to 70 min.", "Our DFT code, PBEsol+U single point, 2 runs (24 atoms, spin-polarised): 9 s (32 k-points) and 19 s (128 k-points) on 16 vCPUs (AMD EPYC).", "Our DFT code, PBEsol+U relaxation (24 atoms, 32 k-points, spin-polarised, 7 steps): 23 s on 16 vCPUs (AMD EPYC).", "Our DFT code, PBEsol+U single point with band energies, 2 runs (24 atoms, 128 k-points, spin-polarised): 22 s (bands at 7 k-points) and 36 s (bands at 106 k-points) on 16 vCPUs (AMD EPYC).", "Our DFT code, PBEsol+U DFPT permittivity and Born charges with their ground state (24 atoms, 32 k-points, further k-points of its own for the field's response, spin-polarised): 54 s on 16 vCPUs (AMD EPYC).", "phonopy, phonon spectrum and thermal properties from given force constants (12 atoms): 17 s on 4 vCPUs (Intel Xeon).", "phonopy, phonon density of states from given force constants (12 atoms): 6 s on 4 vCPUs (Intel Xeon).", "phonopy, phonon dispersion from given force constants (12 atoms): 1 s on 4 vCPUs (Intel Xeon).", "Together these used 20 vCPU-hours."]}}